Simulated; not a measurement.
{"formula": "NpBrClF", "space_group": "R3m", "property": "band gap", "method": {"name": "HSE06, without phonons or spin–orbit coupling", "program": "dft", "known_error": "We have no test on such magnets, and in our tests on four magnetic dioxides of actinides HSE06 missed the measured gap by 0.3 eV on average."}, "notes": ["The least direct gap is taken within one spin.", "Spin–orbit coupling, which is left out, splits a partly filled f shell, and may change this gap markedly.", "Coordinates of k are in the reciprocal axes of the conventional cell.", "The remaining notes are on the crystal's structure and ground state.", "A partly filled 5f shell has several states in r²SCAN, and a calculation can end in one that is up to 0.1 eV per atom above the lowest, with another gap and another ranking of the magnetic orders.", "The ground state's moments on neptunium are the spins alone, without the orbital moments that spin–orbit coupling brings. The real moments on neptunium, and their order, may be quite different, or they may vanish.", "r²SCAN puts the filled 5f levels of neptunium too high and the empty ones too low, so the real gap may be much wider than r²SCAN's, as it was by 1.5 to 2 eV in our tests of three dioxides.", "r²SCAN+rVV10 can choose the wrong magnetic order, or give one to a crystal that really has none."], "caution": "The crystal's structure or ground state is in some doubt; see the notes after the results.", "values": {"band_gap_eV": 3.47, "gap_type": "indirect", "valence_top_at": "Γ", "conduction_bottom_at": "zone-boundary point k = (0, 0, 1.5)", "least_direct_gap_eV": 3.54, "least_direct_gap_at": "zone-boundary point k = (0, 0, 1.5)", "band_gap_with_spin_orbit_eV": null}, "structure": {"cell": {"a": 4.126, "c": 19.955}, "sites": [["Np", "3a", 0, 0, 0], ["Br", "3a", 0, 0, 0.4326], ["Cl", "3a", 0, 0, 0.2473], ["F", "3a", 0, 0, 0.668]], "relaxed_in": "r²SCAN+rVV10", "starting_structure": "a calculated one from the Alexandria database"}, "ground_state": {"method": "r²SCAN+rVV10", "program": "dft", "energy_above_hull_meV_per_atom": 17, "band_gap_eV": 1.91, "band_gap_with_spin_orbit_eV": 1.73, "magnetic_order": "ferromagnetic", "kind_of_order_is_decided_in_this_method": false}, "notes_on_the_results": {"notes": ["Both edges belong to the majority spin.", "HSE06 with spin–orbit coupling isn't set up here for magnets. The change that the coupling makes in r²SCAN+rVV10 would leave a gap of 3.29 eV, but what it does to this partly filled shell there needn't hold in HSE06.", "The remaining notes are on the crystal's structure and ground state.", "The magnetic order is undecided, since the lowest states are too close to rank with confidence."]}, "run_times": {"this_property": ["HSE06 single point with band energies, 2 runs (4 atoms, 108 k-points, bands at 5 k-points, spin-polarised): 61 to 91 s each on 16 vCPUs (Intel Xeon).", "PBEsol+U single point, 2 runs (4 atoms, 36 k-points, spin-polarised): 3 to 8 s each on 4 vCPUs.", "PBEsol+U search for the lowest filling of the orbitals (4 atoms, 36 k-points, spin-polarised, light settings): 16 s on 4 vCPUs (Intel Xeon).", "Together these used 42 vCPU-minutes."]}}